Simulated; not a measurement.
{"formula": "C16H12CdN10O6", "space_group": "P-1", "property": "relaxed structure and formation energy", "method": {"name": "r²SCAN+rVV10", "program": "dft", "known_error": "On molecular and organic crystals with hydrogen in our tests, none with a Hubbard U, it put 14 formation energies 0.1 eV per atom below their measured enthalpies, and made volumes 5% too small, on average. Its competing phases and elements may have used one too. Put on one zero, their energies agreed within 0.13 meV per atom in nine of ten, but about one magnetic run in fifty ended in another state."}, "notes": ["The hull is built from a list of measured and predicted phases of these elements, in the same method. Most of those were relaxed by a learned potential and then loosely by DFT, which in a few left the potential's cell as it was.", "The formation energy leaves out zero-point energy, which matters with so much hydrogen.", "An organic compound can lie far above the hull and still keep, since its bonds change only over high barriers.", "The groups are judged by their atoms' distances, and leave out bonds to metals.", "A label such as C1 counts that element's sites, in the structure's order.", "The formation energy is relative to hcp Cd, graphite, O₂ molecules, N₂ molecules and H₂ molecules.", "Our list of phases has no other structure of this formula, so none was compared.", "The gap in r²SCAN+rVV10 is typically 20 to 30% too narrow, by our tests."], "caution": "Some of these results are doubtful; see the notes after them.", "values": {"formation_energy_eV_per_atom": -0.01, "energy_above_hull_meV_per_atom": 473, "cohesive_energy_eV_per_atom": 4.85, "band_gap_eV": 2.23, "gap_is_direct": false, "least_direct_gap_eV": 2.28, "density_g_per_cm3": 1.94, "volume_Å3_per_atom": 10.52, "magnetic_order": "none", "covalent_groups_of_non_metals_per_formula_unit": {"C6H6N2O3": 2, "C2N3": 2}, "dimensions_of_bonding": 1, "is_polar": false, "nearest_neighbours_Å": {"C–H": 1.08, "C–N": 1.17, "O–N": 1.22, "C–C": 1.37, "Cd–N": 2.29}, "neighbours": {"Cd": "4 N (2 at 2.29 and 2 at 2.30 Å) and 2 O at 2.33 Å [CdN₄O₂ octahedron, angles 87 to 93°]", "C1": "3 H at 1.09 Å and 1 C at 1.49 Å", "C2 and C7": "1 H at 1.08 Å, 1 N at 1.36 Å and 1 C at 1.37 to 1.38 Å (N–C–C 120 to 123°)", "C3 and C6": "2 N at 1.17 to 1.29 Å (173° apart)", "C4": "1 H at 1.08 Å and 2 C at 1.37 and 1.39 Å (C–C–C 119°)", "C5": "3 C (1 at 1.38, 1 at 1.40 and 1 at 1.49 Å)", "C8": "2 C at 1.39 and 1.40 Å and 1 N at 1.45 Å", "O1": "1 N at 1.29 Å and 1 Cd at 2.33 Å (N–O–Cd 118°)", "O2 and O3": "1 N at 1.22 to 1.23 Å", "N1 and N3": "1 C at 1.17 Å and 1 Cd at 2.29 to 2.30 Å (C–N–Cd 125 to 176°)", "N2": "1 O at 1.29 Å and 2 C at 1.36 Å", "N4": "2 O at 1.22 and 1.23 Å (124° apart) and 1 C at 1.45 Å", "N5": "2 C at 1.28 and 1.29 Å (127° apart)", "H1, H2, H3, H4, H5 and H6": "1 C at 1.08 to 1.09 Å"}, "lowest_mixture_of_other_formulas": [{"formula": "NH4CH2O2N", "space_group": "Ibam", "share_of_atoms": 0.367, "formation_energy_eV_per_atom": -0.731, "structure_is_from": "the Materials Project"}, {"formula": "C", "share_of_atoms": 0.267}, {"formula": "C3H6N6", "space_group": "P2_1/c", "share_of_atoms": 0.167, "formation_energy_eV_per_atom": -0.23}, {"formula": "CdCO3", "space_group": "R-3c", "share_of_atoms": 0.111, "formation_energy_eV_per_atom": -1.547, "structure_is_from": "the Materials Project"}, {"formula": "N2", "space_group": "P4_2/mnm", "share_of_atoms": 0.089, "formation_energy_eV_per_atom": -0.047, "structure_is_from": "the Materials Project"}], "energy_above_that_mixture_meV_per_atom": 473}, "measured": ["Measured at an unlisted temperature: a = 7.547 Å, b = 7.561 Å, c = 9.835 Å, α = 83.68°, β = 68.53° and γ = 79.64° (Wei, Acta Crystallographica E, 2009; COD 2220790). The relaxed volume is 7.7% smaller. In the measured cell, the relaxed fractional coordinates put the farthest atom 0.41 Å from its measured place.", "Measured: volume 11.40 Å³/atom (293 K, diffraction)."], "structure": {"cell": {"a": 7.627, "b": 7.358, "c": 9.392, "alpha": 81.18, "beta": 66.37, "gamma": 80.09}, "sites": [["Cd", "1a", 0, 0, 0], ["C", "2i", 0.1793, 0.8366, 0.4277], ["C", "2i", 0.2336, 0.4165, 0.7424], ["C", "2i", 0.2289, 0.2614, 0.0746], ["C", "2i", 0.3753, 0.5254, 0.7142], ["C", "2i", 0.3801, 0.7406, 0.3645], ["C", "2i", 0.4494, 0.7739, 0.9683], ["C", "2i", 0.4698, 0.1586, 0.6642], ["C", "2i", 0.4333, 0.5535, 0.3361], ["O", "2i", 0.1496, 0.1302, 0.7456], ["O", "2i", 0.1395, 0.5081, 0.3429], ["O", "2i", 0.3273, 0.2674, 0.3838], ["N", "2i", 0.0728, 0.2254, 0.1053], ["N", "2i", 0.2824, 0.2339, 0.7186], ["N", "2i", 0.2962, 0.8444, 0.9776], ["N", "2i", 0.2892, 0.4353, 0.3567], ["N", "2i", 0.3908, 0.3224, 0.0371], ["H", "2i", 0.0814, 0.4647, 0.7848], ["H", "2i", 0.0851, 0.7529, 0.5259], ["H", "2i", 0.1165, 0.8602, 0.3394], ["H", "2i", 0.1803, 0.9687, 0.4656], ["H", "2i", 0.3347, 0.6699, 0.736], ["H", "2i", 0.4917, 0.0136, 0.6462]], "relaxed_in": "r²SCAN+rVV10", "before_relaxation": {"source": "a measured one from the Crystallography Open Database", "space_group": "P-1", "cell": {"a": 7.547, "b": 7.561, "c": 9.835, "alpha": 83.68, "beta": 68.53, "gamma": 79.64}, "sites": [["Cd", "1a", 0, 0, 0], ["C", "2i", 0.1933, 0.8407, 0.4163], ["C", "2i", 0.2147, 0.3953, 0.7533], ["C", "2i", 0.2408, 0.2617, 0.0722], ["C", "2i", 0.3499, 0.5059, 0.7202], ["C", "2i", 0.3972, 0.7488, 0.3542], ["C", "2i", 0.441, 0.7619, 0.968], ["C", "2i", 0.4574, 0.1477, 0.6807], ["C", "2i", 0.4575, 0.5661, 0.3317], ["O", "2i", 0.1395, 0.1108, 0.7628], ["O", "2i", 0.1603, 0.4997, 0.3532], ["O", "2i", 0.3671, 0.2853, 0.3956], ["N", "2i", 0.0941, 0.2182, 0.0946], ["N", "2i", 0.2702, 0.2171, 0.733], ["N", "2i", 0.2898, 0.8289, 0.9816], ["N", "2i", 0.3166, 0.4417, 0.3629], ["N", "2i", 0.3934, 0.3323, 0.0448], ["H", "2i", 0.0845, 0.4421, 0.7899], ["H", "2i", 0.1226, 0.7705, 0.4994], ["H", "2i", 0.1348, 0.8524, 0.3433], ["H", "2i", 0.1917, 0.9579, 0.446], ["H", "2i", 0.3129, 0.629, 0.7323], ["H", "2i", 0.4908, 0.0246, 0.6674]]}}, "notes_on_the_results": {"notes": ["DFT reaches this structure both by itself and after a learned potential has taken the relaxation's first steps. No distortion of lower symmetry was looked for, except any that an order of spins or orbitals brings, so the crystal may be unstable against one.", "The crystal's relaxation moved far from the starting structure.", "Its volume ends 8% smaller than in the measured structure from which it began. The calculation leaves out thermal and zero-point expansion.", "The strongest bonds, judged by their lengths, form chains, and the shortest contact between those is O–H at 2.27 Å. Between atoms other than H it is O–O at 2.86 Å.", "No moments survive from a start with parallel spins.", "The band gap is indirect, from the zone-boundary point k = (0.5, 0.5, 0) to Γ. The least direct gap lies at Γ. Here k is in the reciprocal axes of the conventional cell."]}, "run_times": {"relaxation_and_ground_state": ["The learned potential PET-MAD, first guess at the structure, which DFT may not use (45 atoms): 19 s on 4 vCPUs (Intel Xeon).", "r²SCAN+rVV10 single point, 2 runs (45 atoms, 3×3×3 k-mesh, spin-polarised): 16 to 19 s each on 16 vCPUs (AMD EPYC).", "r²SCAN+rVV10 relaxation, 5 runs (45 atoms): from 10 s (18 k-points, 2 steps) to 46 s (3×3×3 k-mesh, 17 steps) on 16 vCPUs (AMD EPYC), summing to 2.0 min.", "r²SCAN+rVV10 single point with band energies, 3 runs (45 atoms, 3×3×3 k-mesh): from 13 s (bands at 15 k-points) to 24 s (bands at 107 k-points) on 16 vCPUs (AMD EPYC), summing to 52 s.", "Together these used 56 vCPU-minutes."]}}